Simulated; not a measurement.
{"material": "amorphous Si₀.₈Tm₀.₂O₁.₉ on Si", "family": "amorphous insulators on silicon, germanium and other cubic channels", "design": {"channel": "Si", "host": "Si", "guest": "Tm", "share": 0.2, "nitrogen": 0}, "what": "one periodic stack of amorphous Si₀.₈Tm₀.₂O₁.₉ and Si(001), with two interfaces", "formula": "Tm8O92Si120", "method": "A stack is periodic, with two abrupt interfaces on Si(001), and has no native oxide, interlayer, hydrogen or fixed charge. The insulator has just enough extra anions to take the electrons of the faces' cut bonds. The insulator was melted and quenched between the faces by the learned potential PET-MAD, with every mass set to 25 u, under restraints that keep the channel whole, its back bonds free of anions, the anions apart and the film unpolarised. Then r²SCAN relaxed it for up to about eight steps at one k-point, with the channel's inner planes held, and lined up the two sides by the potentials at their atoms. The insulator's edges are medians over 6 cells of the glass alone, which PET-MAD quenched and r²SCAN relaxed. They are from PBE0 with 1/ε∞ of exact exchange, in one snapshot of PET-MAD's zero-point and 300 K vibrations. The channel's edges are HSE06's at r²SCAN's lattice, with the valence edge raised as spin–orbit coupling raises r²SCAN's. The code is our DFT code, but for the channel's lattice and spin–orbit shift and the glass's ε∞, which are VASP's.", "check_against_measurements": {"summary": "This method failed its check, against internal photoemission from one group on 12 channels and photoemission from seven groups on silicon. Between channels, a change in the insulator's conduction edge over the channel's valence edge was 0.68 eV off (root mean square), where 0.5 was allowed and predicting no change gives 0.70. A change of insulator was 0.69 eV off for electrons, against 0.64, and 0.87 for holes, against 0.92. Without silica, both were about twice as far off as predicting no change. Against internal photoemission, the conduction edges of insulators other than silica lay 0.5 eV too low on silicon, on average, and 0.5 eV too high on germanium. Barriers for holes were 0.7 eV too high on average, and Al₂O₃'s and HfO₂'s on silicon 0.9 to 2.3 eV too high. Nine of the alloy channels weren't compared, SiGe among them. The channel's gap, which the barrier for electrons subtracts, is unchecked, as are the density, the permittivity and the bonds.", "properties": {}}, "known_limit": "Where our DFT code holds a lanthanide's 4f shell in the core, it uses pslibrary's PAW files with an added f projector. That projector was set by agreement with VASP, so a repeat in VASP isn't wholly independent.", "caveats": ["The potential feels no long-range field, and it sets where the ions near the interface end up, and so the interface's dipole. Melting eight pairs again in r²SCAN moved their mean barriers by up to 0.7 eV, and the standard errors leave that out.", "A stack has a gap if r²SCAN gives it over 0.3 eV at its one k-point. The others are averaged in, and the mean is unsound if they are the majority.", "The learned potential treated Tm as Lu. DFT has Tm with its 4f shell in the core, so the edges leave out any 4f levels.", "By our own rule, a cell is partly crystallised if its cations' strongest Bragg peak is over half a perfect crystal's. Glassy ones have 0.15 to 0.4 of it, and some lie between.", "The hybrid's gaps of these glasses can miss those of real films by about 2 eV either way. Silica's is 9.9 eV against a measured 8.9 (Afanas'ev and Stesmans, 2000)."], "against_photoemission": "This very pair wasn't compared. In the check's SiO₂ on Si, the insulator's conduction edge over the channel's valence edge is 0.11 eV below the median of 3 series of measurements (whose values span 0.2 eV), and the barrier for holes is 1.13 eV above the median of 5 series of measurements (whose values span 0.5 eV). This design may miss by another amount.", "this_stack": {"electron_barrier_ev": 1.765, "hole_barrier_ev": 5.528, "r2scan_gap_at_one_k_point_ev": 1.286}, "mean_of_all_stacks": {"electron_barrier_ev": 2.636, "hole_barrier_ev": 4.652, "percent_with_a_gap": 80.0}, "partly_crystallised": false, "strongest_bragg_peak_of_the_cations": 0.2, "mean_atom_of_the_channel_faces": {"bonds_to_insulator_anions": 2.062, "bonds_to_insulator_cations": 0.0, "bonds_along_the_face": 0.0, "share_with_under_four_bonds": 0.0}, "largest_force_left_ev_angstrom": 0.105, "quench_ps": 13.8, "structure_from_learned_potential": {"lattice_angstrom": [[10.88, 0.0, 0.0], [0.0, 10.88, 0.0], [0.0, 0.0, 30.036]], "sites_fractional": [["Si", 0.0187, 0.0286, 0.4552], ["Si", 0.2254, 0.2341, 0.4435], ["Si", 0.9801, 0.4853, 0.4517], ["Si", 0.2729, 0.7797, 0.4538], ["Si", 0.4963, 0.9692, 0.4551], ["Si", 0.758, 0.2892, 0.4517], ["Si", 0.5104, 0.5156, 0.4531], ["Si", 0.72, 0.7191, 0.4462], ["Si", 0.1176, 0.3789, 0.4035], ["Si", 0.3827, 0.1189, 0.4103], ["Si", 0.1249, 0.8824, 0.41], ["Si", 0.3699, 0.6279, 0.4093], ["Si", 0.6154, 0.3797, 0.4053], ["Si", 0.8648, 0.127, 0.4118], ["Si", 0.6203, 0.8675, 0.4038], ["Si", 0.8763, 0.6251, 0.4058], ["Si", 0.9917, 0.2466, 0.3622], ["Si", 0.2526, 0.0003, 0.363], ["Si", 0.003, 0.7539, 0.3635], ["Si", 0.2498, 0.5022, 0.3623], ["Si", 0.4978, 0.2463, 0.3625], ["Si", 0.7494, 1.0, 0.3634], ["Si", 0.4939, 0.745, 0.3607], ["Si", 0.7491, 0.5005, 0.3611], ["Si", 0.125, 0.125, 0.3169], ["Si", 0.375, 0.375, 0.3169], ["Si", 0.125, 0.625, 0.3169], ["Si", 0.375, 0.875, 0.3169], ["Si", 0.625, 0.125, 0.3169], ["Si", 0.875, 0.375, 0.3169], ["Si", 0.625, 0.625, 0.3169], ["Si", 0.875, 0.875, 0.3169], ["Si", 0.0, 0.0, 0.2717], ["Si", 0.25, 0.25, 0.2717], ["Si", 0.0, 0.5, 0.2717], ["Si", 0.25, 0.75, 0.2717], ["Si", 0.5, 0.0, 0.2717], ["Si", 0.75, 0.25, 0.2717], ["Si", 0.5, 0.5, 0.2717], ["Si", 0.75, 0.75, 0.2717], ["Si", 0.125, 0.375, 0.2264], ["Si", 0.375, 0.125, 0.2264], ["Si", 0.125, 0.875, 0.2264], ["Si", 0.375, 0.625, 0.2264], ["Si", 0.625, 0.375, 0.2264], ["Si", 0.875, 0.125, 0.2264], ["Si", 0.625, 0.875, 0.2264], ["Si", 0.875, 0.625, 0.2264], ["Si", 0.0, 0.25, 0.1811], ["Si", 0.25, 0.0, 0.1811], ["Si", 0.0, 0.75, 0.1811], ["Si", 0.25, 0.5, 0.1811], ["Si", 0.5, 0.25, 0.1811], ["Si", 0.75, 0.0, 0.1811], ["Si", 0.5, 0.75, 0.1811], ["Si", 0.75, 0.5, 0.1811], ["Si", 0.125, 0.125, 0.1358], ["Si", 0.375, 0.375, 0.1358], ["Si", 0.125, 0.625, 0.1358], ["Si", 0.375, 0.875, 0.1358], ["Si", 0.625, 0.125, 0.1358], ["Si", 0.875, 0.375, 0.1358], ["Si", 0.625, 0.625, 0.1358], ["Si", 0.875, 0.875, 0.1358], ["Si", 0.0006, 0.9975, 0.0907], ["Si", 0.254, 0.2478, 0.0887], ["Si", 0.002, 0.4971, 0.0892], ["Si", 0.2593, 0.7443, 0.0897], ["Si", 0.5032, 0.9953, 0.0897], ["Si", 0.7546, 0.2501, 0.0887], ["Si", 0.4981, 0.4999, 0.0889], ["Si", 0.7525, 0.7527, 0.0903], ["Si", 0.1243, 0.3671, 0.0425], ["Si", 0.3823, 0.1215, 0.0429], ["Si", 0.1327, 0.8732, 0.0482], ["Si", 0.3827, 0.6253, 0.0389], ["Si", 0.6275, 0.3791, 0.044], ["Si", 0.8822, 0.121, 0.0431], ["Si", 0.6201, 0.8638, 0.0441], ["Si", 0.8889, 0.6383, 0.0452], ["Si", 0.0359, 0.2095, 0.995], ["Si", 0.2404, 0.0021, 0.001], ["Si", 0.0398, 0.7409, 0.997], ["Si", 0.226, 0.5141, 0.9986], ["Si", 0.5307, 0.2265, 0.9984], ["Si", 0.7304, 0.0122, 0.0033], ["Si", 0.5273, 0.7102, 0.9822], ["Si", 0.7452, 0.5289, 0.0058], ["O", 0.3388, 0.6966, 0.5666], ["O", 0.2964, 0.6585, 0.8268], ["O", 0.5756, 0.7315, 0.5481], ["O", 0.1281, 0.6232, 0.986], ["Si", 0.4053, 0.9091, 0.9253], ["O", 0.7619, 0.7853, 0.4925], ["O", 0.8555, 0.0974, 0.6321], ["O", 0.3435, 0.9154, 0.7698], ["O", 0.0054, 0.8915, 0.6024], ["O", 0.8473, 0.3466, 0.8879], ["O", 0.788, 0.9664, 0.9557], ["Tm", 0.8368, 0.8961, 0.6431], ["Si", 0.1667, 0.6048, 0.8498], ["O", 0.1558, 0.9344, 0.879], ["Si", 0.4671, 0.7415, 0.5846], ["O", 0.4456, 0.8832, 0.5978], ["Si", 0.7228, 0.7572, 0.5431], ["Tm", 0.9485, 0.5221, 0.5653], ["O", 0.0079, 0.2396, 0.6768], ["Si", 0.2807, 0.401, 0.9017], ["O", 0.6591, 0.7879, 0.668], ["Si", 0.9645, 0.8961, 0.7479], ["O", 0.5876, 0.9193, 0.7396], ["O", 0.9379, 0.2431, 0.7816], ["Si", 0.8457, 0.7257, 0.8695], ["O", 0.4866, 0.2646, 0.9479], ["O", 0.2887, 0.9134, 0.9594], ["O", 0.0105, 0.5361, 0.5006], ["O", 0.0996, 0.6715, 0.5778], ["O", 0.8908, 0.0883, 0.8896], ["O", 0.1845, 0.3932, 0.7008], ["O", 0.6497, 0.4678, 0.9028], ["O", 0.9737, 0.9902, 0.504], ["O", 0.5046, 0.7703, 0.7997], ["O", 0.2364, 0.498, 0.5398], ["O", 0.9368, 0.9317, 0.6977], ["O", 0.8486, 0.6048, 0.9016], ["Si", 0.7953, 0.4673, 0.9137], ["Tm", 0.1973, 0.9804, 0.813], ["O", 0.7622, 0.8441, 0.883], ["O", 0.6665, 0.3367, 0.5896], ["Si", 0.6106, 0.116, 0.8388], ["O", 0.0329, 0.5657, 0.7345], ["O", 0.2954, 0.2526, 0.8956], ["Si", 0.9429, 0.2305, 0.8953], ["O", 0.6634, 0.6418, 0.9838], ["O", 0.7175, 0.1535, 0.8033], ["O", 0.2563, 0.4409, 0.9523], ["O", 0.4556, 0.4664, 0.5015], ["Si", 0.4343, 0.1974, 0.9034], ["Tm", 0.8925, 0.5413, 0.6838], ["O", 0.5643, 0.082, 0.5772], ["O", 0.205, 0.2971, 0.6259], ["O", 0.0248, 0.8165, 0.9495], ["O", 0.5386, 0.3703, 0.6667], ["O", 0.0472, 0.2536, 0.8578], ["Si", 0.5203, 0.5362, 0.9015], ["Si", 0.8389, 0.1354, 0.772], ["Si", 0.0739, 0.26, 0.8045], ["Si", 0.9261, 0.6269, 0.7804], ["Si", 0.0605, 0.7613, 0.6226], ["Si", 0.1018, 0.3452, 0.6588], ["O", 0.3843, 0.8746, 0.4708], ["O", 0.1636, 0.1372, 0.5642], ["O", 0.4183, 0.8157, 0.6896], ["Si", 0.6644, 0.3834, 0.6412], ["O", 0.2787, 0.3167, 0.4836], ["O", 0.0502, 0.6113, 0.8148], ["O", 0.5934, 0.0037, 0.4969], ["O", 0.7325, 0.9007, 0.5661], ["O", 0.5586, 0.6071, 0.7131], ["Si", 0.4742, 0.0219, 0.6135], ["O", 0.5339, 0.6296, 0.8582], ["O", 0.9011, 0.0001, 0.7804], ["O", 0.5555, 0.006, 0.6591], ["O", 0.4703, 0.6148, 0.9426], ["O", 0.8155, 0.4507, 0.9663], ["Si", 0.5459, 0.8833, 0.6897], ["Si", 0.6646, 0.0248, 0.5439], ["Si", 0.6033, 0.6434, 0.664], ["O", 0.5148, 0.8402, 0.9521], ["O", 0.6228, 0.6124, 0.4629], ["O", 0.6642, 0.0523, 0.8828], ["Si", 0.4881, 0.9119, 0.7801], ["O", 0.1677, 0.7662, 0.6582], ["Tm", 0.4384, 0.4486, 0.7213], ["O", 0.1583, 0.6895, 0.8936], ["O", 0.8768, 0.3774, 0.4567], ["O", 0.1324, 0.3892, 0.7849], ["O", 0.7763, 0.1261, 0.547], ["Si", 0.3367, 0.396, 0.5228], ["O", 0.9732, 0.7978, 0.864], ["O", 0.1257, 0.1343, 0.4615], ["O", 0.1846, 0.4657, 0.8677], ["O", 0.9101, 0.7596, 0.7553], ["O", 0.2746, 0.5722, 0.7406], ["O", 0.5021, 0.649, 0.6253], ["O", 0.3564, 0.1081, 0.6179], ["O", 0.8054, 0.1473, 0.7191], ["Tm", 0.2509, 0.773, 0.721], ["O", 0.8178, 0.5434, 0.7533], ["Si", 0.8652, 0.1954, 0.6727], ["O", 0.3621, 0.2976, 0.5623], ["Si", 0.7832, 0.9854, 0.9028], ["O", 0.4253, 0.0503, 0.911], ["O", 0.7917, 0.3295, 0.664], ["Si", 0.2176, 0.6457, 0.5437], ["O", 0.5209, 0.0174, 0.8145], ["O", 0.1655, 0.1521, 0.7918], ["O", 0.9325, 0.7025, 0.6441], ["O", 0.8132, 0.6606, 0.8215], ["O", 0.2052, 0.7169, 0.4969], ["Si", 0.7574, 0.2799, 0.5508], ["Si", 0.2701, 0.2062, 0.5905], ["O", 0.7061, 0.5383, 0.6479], ["Tm", 0.6377, 0.5913, 0.7837], ["O", 0.4146, 0.4461, 0.8854], ["Si", 0.4233, 0.7231, 0.8436], ["O", 0.393, 0.8332, 0.8775], ["O", 0.8916, 0.3338, 0.5585], ["O", 0.6945, 0.2973, 0.5019], ["O", 0.9939, 0.2509, 0.9452], ["O", 0.1103, 0.8816, 0.7595], ["O", 0.52, 0.2204, 0.8591], ["O", 0.1413, 0.1057, 0.9837], ["Si", 0.1548, 0.4818, 0.7436], ["O", 0.5323, 0.4421, 0.7773], ["Si", 0.0848, 0.8194, 0.8994], ["O", 0.0187, 0.4557, 0.6377], ["Tm", 0.9891, 0.0661, 0.5665], ["O", 0.6353, 0.1223, 0.9889], ["O", 0.8062, 0.6551, 0.5652]]}, "structure_after_r2scan": {"lattice_angstrom": [[10.88, 0.0, 0.0], [0.0, 10.88, 0.0], [0.0, 0.0, 30.036]], "sites_fractional": [["Si", 0.0185, 0.0288, 0.4558], ["Si", 0.224, 0.233, 0.4453], ["Si", 0.9801, 0.4841, 0.4519], ["Si", 0.2728, 0.7804, 0.454], ["Si", 0.4939, 0.9677, 0.4553], ["Si", 0.7591, 0.2899, 0.4519], ["Si", 0.5094, 0.5164, 0.4537], ["Si", 0.7182, 0.7173, 0.447], ["Si", 0.1184, 0.3776, 0.4043], ["Si", 0.3821, 0.1201, 0.4116], ["Si", 0.1242, 0.8826, 0.4107], ["Si", 0.369, 0.6281, 0.4099], ["Si", 0.6149, 0.3802, 0.4061], ["Si", 0.8646, 0.1265, 0.4126], ["Si", 0.6201, 0.8668, 0.4047], ["Si", 0.8757, 0.6248, 0.4069], ["Si", 0.9916, 0.2467, 0.3624], ["Si", 0.2527, 0.0004, 0.3634], ["Si", 0.0026, 0.7533, 0.3636], ["Si", 0.2493, 0.5013, 0.3624], ["Si", 0.4977, 0.2462, 0.3628], ["Si", 0.7492, 0.9997, 0.3636], ["Si", 0.4939, 0.7448, 0.3609], ["Si", 0.749, 0.5007, 0.3614], ["Si", 0.125, 0.125, 0.3169], ["Si", 0.375, 0.375, 0.3169], ["Si", 0.125, 0.625, 0.3169], ["Si", 0.375, 0.875, 0.3169], ["Si", 0.625, 0.125, 0.3169], ["Si", 0.875, 0.375, 0.3169], ["Si", 0.625, 0.625, 0.3169], ["Si", 0.875, 0.875, 0.3169], ["Si", 0.0, 0.0, 0.2717], ["Si", 0.25, 0.25, 0.2717], ["Si", 0.0, 0.5, 0.2717], ["Si", 0.25, 0.75, 0.2717], ["Si", 0.5, 0.0, 0.2717], ["Si", 0.75, 0.25, 0.2717], ["Si", 0.5, 0.5, 0.2717], ["Si", 0.75, 0.75, 0.2717], ["Si", 0.125, 0.375, 0.2264], ["Si", 0.375, 0.125, 0.2264], ["Si", 0.125, 0.875, 0.2264], ["Si", 0.375, 0.625, 0.2264], ["Si", 0.625, 0.375, 0.2264], ["Si", 0.875, 0.125, 0.2264], ["Si", 0.625, 0.875, 0.2264], ["Si", 0.875, 0.625, 0.2264], ["Si", 0.0, 0.25, 0.1811], ["Si", 0.25, 0.0, 0.1811], ["Si", 0.0, 0.75, 0.1811], ["Si", 0.25, 0.5, 0.1811], ["Si", 0.5, 0.25, 0.1811], ["Si", 0.75, 0.0, 0.1811], ["Si", 0.5, 0.75, 0.1811], ["Si", 0.75, 0.5, 0.1811], ["Si", 0.125, 0.125, 0.1358], ["Si", 0.375, 0.375, 0.1358], ["Si", 0.125, 0.625, 0.1358], ["Si", 0.375, 0.875, 0.1358], ["Si", 0.625, 0.125, 0.1358], ["Si", 0.875, 0.375, 0.1358], ["Si", 0.625, 0.625, 0.1358], ["Si", 0.875, 0.875, 0.1358], ["Si", 0.9997, 0.9985, 0.0915], ["Si", 0.2529, 0.248, 0.0894], ["Si", 0.0016, 0.4973, 0.09], ["Si", 0.2587, 0.744, 0.0903], ["Si", 0.5032, 0.9947, 0.09], ["Si", 0.7535, 0.2507, 0.0895], ["Si", 0.4962, 0.5011, 0.0895], ["Si", 0.7517, 0.7531, 0.0908], ["Si", 0.1218, 0.3668, 0.0436], ["Si", 0.3805, 0.1212, 0.0439], ["Si", 0.1307, 0.8729, 0.0497], ["Si", 0.3801, 0.6251, 0.0394], ["Si", 0.6246, 0.3788, 0.0453], ["Si", 0.88, 0.1218, 0.0441], ["Si", 0.6194, 0.8626, 0.0437], ["Si", 0.887, 0.6371, 0.0464], ["Si", 0.0327, 0.2105, 0.9974], ["Si", 0.2371, 0.0034, 0.0031], ["Si", 0.0372, 0.7395, 0.9996], ["Si", 0.2235, 0.5143, 0.0011], ["Si", 0.5289, 0.2259, 0.0005], ["Si", 0.729, 0.0134, 0.0051], ["Si", 0.5268, 0.7175, 0.9871], ["Si", 0.7417, 0.5286, 0.0079], ["O", 0.3353, 0.7003, 0.5678], ["O", 0.2914, 0.6634, 0.8287], ["O", 0.5754, 0.7275, 0.5505], ["O", 0.1257, 0.623, 0.9874], ["Si", 0.4022, 0.912, 0.9274], ["O", 0.7612, 0.7833, 0.4937], ["O", 0.8501, 0.0992, 0.6345], ["O", 0.3398, 0.9193, 0.7708], ["O", 0.003, 0.8949, 0.6041], ["O", 0.8422, 0.3469, 0.8898], ["O", 0.7846, 0.9668, 0.957], ["Tm", 0.8331, 0.8974, 0.6433], ["Si", 0.1626, 0.6079, 0.8522], ["O", 0.1482, 0.9371, 0.8814], ["Si", 0.4648, 0.7407, 0.5857], ["O", 0.4478, 0.8822, 0.6001], ["Si", 0.7219, 0.7553, 0.5441], ["Tm", 0.9498, 0.5206, 0.5651], ["O", 0.0055, 0.2406, 0.6787], ["Si", 0.2785, 0.4047, 0.9037], ["O", 0.6543, 0.787, 0.6698], ["Si", 0.9594, 0.9009, 0.7503], ["O", 0.5848, 0.9207, 0.7411], ["O", 0.9329, 0.25, 0.7838], ["Si", 0.8418, 0.7251, 0.8723], ["O", 0.4842, 0.266, 0.95], ["O", 0.2845, 0.9159, 0.9609], ["O", 0.0118, 0.5361, 0.5011], ["O", 0.0981, 0.6732, 0.5789], ["O", 0.886, 0.0898, 0.8911], ["O", 0.1782, 0.3951, 0.7039], ["O", 0.6463, 0.4731, 0.9038], ["O", 0.9739, 0.99, 0.505], ["O", 0.5001, 0.7744, 0.8014], ["O", 0.2353, 0.4996, 0.5422], ["O", 0.9269, 0.9319, 0.7001], ["O", 0.8476, 0.6047, 0.9045], ["Si", 0.7909, 0.4678, 0.9157], ["Tm", 0.1949, 0.9845, 0.8158], ["O", 0.7577, 0.8437, 0.8849], ["O", 0.6663, 0.3375, 0.5905], ["Si", 0.6068, 0.1185, 0.8404], ["O", 0.0293, 0.572, 0.7367], ["O", 0.2936, 0.2566, 0.8969], ["Si", 0.9387, 0.2315, 0.8975], ["O", 0.6606, 0.6406, 0.9858], ["O", 0.7129, 0.1581, 0.8048], ["O", 0.2533, 0.441, 0.9544], ["O", 0.4522, 0.4657, 0.5021], ["Si", 0.4312, 0.2001, 0.9055], ["Tm", 0.8902, 0.5442, 0.6845], ["O", 0.5652, 0.0818, 0.5788], ["O", 0.2094, 0.296, 0.6307], ["O", 0.0207, 0.8165, 0.9521], ["O", 0.5388, 0.3707, 0.6684], ["O", 0.0431, 0.2557, 0.8599], ["Si", 0.5171, 0.5428, 0.9042], ["Si", 0.835, 0.1415, 0.7738], ["Si", 0.0691, 0.2645, 0.8067], ["Si", 0.9213, 0.6307, 0.7829], ["Si", 0.0587, 0.764, 0.6231], ["Si", 0.1006, 0.3455, 0.6608], ["O", 0.3834, 0.8739, 0.4731], ["O", 0.1603, 0.1418, 0.5677], ["O", 0.4155, 0.8164, 0.692], ["Si", 0.6631, 0.3854, 0.6419], ["O", 0.2707, 0.314, 0.4871], ["O", 0.0457, 0.6134, 0.8173], ["O", 0.5891, 0.0021, 0.4984], ["O", 0.7299, 0.8994, 0.5673], ["O", 0.5541, 0.6067, 0.7148], ["Si", 0.4742, 0.0222, 0.6146], ["O", 0.529, 0.6341, 0.8598], ["O", 0.8985, 0.0072, 0.7827], ["O", 0.5527, 0.0075, 0.6611], ["O", 0.4689, 0.6215, 0.945], ["O", 0.8098, 0.4487, 0.9681], ["Si", 0.543, 0.884, 0.6911], ["Si", 0.6624, 0.0235, 0.5444], ["Si", 0.5971, 0.6431, 0.6655], ["O", 0.5117, 0.8442, 0.9536], ["O", 0.6219, 0.6116, 0.4659], ["O", 0.6602, 0.0513, 0.8836], ["Si", 0.4844, 0.915, 0.7812], ["O", 0.1643, 0.7697, 0.6595], ["Tm", 0.433, 0.4471, 0.7223], ["O", 0.1557, 0.6926, 0.896], ["O", 0.8785, 0.3758, 0.4605], ["O", 0.1271, 0.3943, 0.7875], ["O", 0.774, 0.1251, 0.5483], ["Si", 0.334, 0.3965, 0.5241], ["O", 0.9689, 0.7976, 0.8665], ["O", 0.1242, 0.1347, 0.4645], ["O", 0.1811, 0.4692, 0.87], ["O", 0.905, 0.766, 0.7606], ["O", 0.2711, 0.5749, 0.7426], ["O", 0.495, 0.6478, 0.6273], ["O", 0.356, 0.1078, 0.6192], ["O", 0.8019, 0.154, 0.721], ["Tm", 0.2459, 0.7764, 0.7224], ["O", 0.814, 0.5491, 0.7546], ["Si", 0.8621, 0.1987, 0.6742], ["O", 0.3604, 0.3014, 0.5648], ["Si", 0.7792, 0.9859, 0.9043], ["O", 0.421, 0.0531, 0.9122], ["O", 0.7906, 0.3336, 0.6653], ["Si", 0.2158, 0.6474, 0.5442], ["O", 0.5156, 0.0222, 0.8153], ["O", 0.1615, 0.1572, 0.7936], ["O", 0.9319, 0.705, 0.6456], ["O", 0.8087, 0.6583, 0.8245], ["O", 0.2037, 0.7188, 0.4977], ["Si", 0.7561, 0.2792, 0.5513], ["Si", 0.27, 0.2087, 0.5928], ["O", 0.7019, 0.5402, 0.6494], ["Tm", 0.6327, 0.5924, 0.7859], ["O", 0.4116, 0.4519, 0.8879], ["Si", 0.4187, 0.7275, 0.8454], ["O", 0.3875, 0.8383, 0.8789], ["O", 0.8915, 0.3296, 0.5606], ["O", 0.6941, 0.297, 0.5026], ["O", 0.9899, 0.2515, 0.9472], ["O", 0.1057, 0.8872, 0.7614], ["O", 0.5175, 0.2229, 0.8612], ["O", 0.1377, 0.1064, 0.9857], ["Si", 0.1501, 0.4864, 0.746], ["O", 0.5274, 0.4427, 0.7784], ["Si", 0.0798, 0.821, 0.9021], ["O", 0.0185, 0.4561, 0.6396], ["Tm", 0.9846, 0.0707, 0.5665], ["O", 0.6334, 0.1226, 0.9899], ["O", 0.8066, 0.6551, 0.5671]]}, "definitions": "The barrier for holes is the channel's valence edge less the insulator's, and that for electrons is the insulator's conduction edge less the channel's. By our own rule, the glass's valence edge passes over one filled level for every 20 anions, which in oxides usually puts it 0.2 to 0.7 eV under the highest, and with nitrogen can put it further. Its conduction edge passes over up to as many empty levels that are spread over fewer than ten atoms.", "run_times": ["r²SCAN and HSE06 on the channel's crystal in our DFT code (8 atoms): 26 s on 16 vCPUs (Intel Xeon).", "melt, quench and vibrations of the glass with PET-MAD, 6 runs (116 atoms): 1,670 to 2,416 s each on 4 vCPUs (AMD EPYC, Intel Xeon).", "r²SCAN relaxation of the glass in our DFT code, 6 runs (116 atoms): 146 to 759 s each on 16 vCPUs (AMD EPYC, Intel Xeon).", "levels of the glass in our DFT code, once with HSE06 and twice with dielectric-dependent PBE0, 6 runs (116 atoms): 254 to 1,258 s each on 16 vCPUs (AMD EPYC, Intel Xeon).", "melt and quench of the insulator on the channel with PET-MAD, 10 runs (220 atoms): 534 to 1,383 s each on 16 vCPUs (AMD EPYC, Intel Xeon).", "r²SCAN relaxation of the stack in our DFT code, 10 runs (220 atoms): 83 to 177 s each on 16 vCPUs (AMD EPYC, Intel Xeon)."]}